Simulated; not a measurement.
{"material": "amorphous SiO₂ on Si₃Ge", "family": "amorphous insulators on silicon, germanium and other cubic channels", "design": {"channel": "Si3Ge", "host": "Si", "guest": null, "share": 0.4, "nitrogen": 0}, "what": "one periodic stack of amorphous SiO₂ and Si₃Ge(001), with two interfaces", "formula": "Ge24O104Si108", "method": "A stack is periodic, with two abrupt interfaces on Si₃Ge(001), and has no native oxide, interlayer, hydrogen or fixed charge. The insulator has just enough extra anions to take the electrons of the faces' cut bonds. The channel is an unstrained, ordered cell of eight atoms, and not a random alloy. The insulator was melted and quenched between the faces by the learned potential PET-MAD, with every mass set to 25 u, under restraints that keep the channel whole, its back bonds free of anions, the anions apart and the film unpolarised. Then r²SCAN relaxed it for up to about eight steps at one k-point, with the channel's inner planes held, and lined up the two sides by the potentials at their atoms. The insulator's edges are medians over 6 cells of the glass alone, which PET-MAD quenched and r²SCAN relaxed. They are from PBE0 with 1/ε∞ of exact exchange, in one snapshot of PET-MAD's zero-point and 300 K vibrations. The channel's edges are HSE06's at r²SCAN's lattice, with the valence edge raised as spin–orbit coupling raises r²SCAN's. The code is our DFT code, but for the channel's lattice and spin–orbit shift and the glass's ε∞, which are VASP's.", "check_against_measurements": {"summary": "This method failed its check, against internal photoemission from one group on 12 channels and photoemission from seven groups on silicon. Between channels, a change in the insulator's conduction edge over the channel's valence edge was 0.68 eV off (root mean square), where 0.5 was allowed and predicting no change gives 0.70. A change of insulator was 0.69 eV off for electrons, against 0.64, and 0.87 for holes, against 0.92. Without silica, both were about twice as far off as predicting no change. Against internal photoemission, the conduction edges of insulators other than silica lay 0.5 eV too low on silicon, on average, and 0.5 eV too high on germanium. Barriers for holes were 0.7 eV too high on average, and Al₂O₃'s and HfO₂'s on silicon 0.9 to 2.3 eV too high. Nine of the alloy channels weren't compared, SiGe among them. The channel's gap, which the barrier for electrons subtracts, is unchecked, as are the density, the permittivity and the bonds.", "properties": {}}, "caveats": ["The potential feels no long-range field, and it sets where the ions near the interface end up, and so the interface's dipole. Melting eight pairs again in r²SCAN moved their mean barriers by up to 0.7 eV, and the standard errors leave that out.", "A stack has a gap if r²SCAN gives it over 0.3 eV at its one k-point. The others are averaged in, and the mean is unsound if they are the majority.", "By our own rule, a cell is partly crystallised if its cations' strongest Bragg peak is over half a perfect crystal's. Glassy ones have 0.15 to 0.4 of it, and some lie between.", "The hybrid's gaps of these glasses can miss those of real films by about 2 eV either way. Silica's is 9.9 eV against a measured 8.9 (Afanas'ev and Stesmans, 2000)."], "against_photoemission": "This very pair wasn't compared. In the check's SiO₂ on Si, the insulator's conduction edge over the channel's valence edge is 0.11 eV below the median of 3 series of measurements (whose values span 0.2 eV), and the barrier for holes is 1.13 eV above the median of 5 series of measurements (whose values span 0.5 eV). This design may miss by another amount.", "this_stack": {"electron_barrier_ev": 2.694, "hole_barrier_ev": 6.22, "r2scan_gap_at_one_k_point_ev": 1.168}, "mean_of_all_stacks": {"electron_barrier_ev": 3.341, "hole_barrier_ev": 5.574, "percent_with_a_gap": 80.0}, "partly_crystallised": false, "strongest_bragg_peak_of_the_cations": 0.214, "mean_atom_of_the_channel_faces": {"bonds_to_insulator_anions": 2.062, "bonds_to_insulator_cations": 0.0, "bonds_along_the_face": 0.0, "share_with_under_four_bonds": 0.0}, "largest_force_left_ev_angstrom": 0.122, "quench_ps": 13.8, "structure_from_learned_potential": {"lattice_angstrom": [[10.99, 0.0, 0.0], [0.0, 10.99, 0.0], [0.0, 0.0, 32.415]], "sites_fractional": [["Si", 0.0649, 0.0141, 0.4306], ["Si", 0.2311, 0.2414, 0.4115], ["Si", 0.982, 0.4718, 0.4231], ["Si", 0.2874, 0.7672, 0.4208], ["Si", 0.4814, 0.9807, 0.4246], ["Si", 0.7902, 0.254, 0.4306], ["Si", 0.5334, 0.5075, 0.4233], ["Si", 0.7285, 0.7194, 0.4228], ["Ge", 0.1088, 0.3715, 0.3742], ["Si", 0.3829, 0.1245, 0.3806], ["Ge", 0.1367, 0.8698, 0.3816], ["Si", 0.3889, 0.6182, 0.3819], ["Ge", 0.6374, 0.3565, 0.3853], ["Si", 0.8929, 0.1099, 0.3891], ["Ge", 0.6236, 0.8693, 0.3835], ["Si", 0.8796, 0.623, 0.3833], ["Si", 0.9874, 0.2375, 0.3375], ["Ge", 0.2544, 0.002, 0.3378], ["Si", 0.0001, 0.7496, 0.3405], ["Ge", 0.2513, 0.5022, 0.3391], ["Si", 0.5039, 0.25, 0.3395], ["Ge", 0.755, 0.9998, 0.3426], ["Si", 0.5005, 0.7487, 0.3384], ["Ge", 0.7524, 0.497, 0.3401], ["Si", 0.1236, 0.1264, 0.2967], ["Si", 0.3764, 0.3736, 0.2967], ["Si", 0.1236, 0.6264, 0.2967], ["Si", 0.3764, 0.8736, 0.2967], ["Si", 0.6236, 0.1264, 0.2967], ["Si", 0.8764, 0.3736, 0.2967], ["Si", 0.6236, 0.6264, 0.2967], ["Si", 0.8764, 0.8736, 0.2967], ["Si", 0.9986, 0.0014, 0.2552], ["Si", 0.2514, 0.2486, 0.2552], ["Si", 0.9986, 0.5014, 0.2552], ["Si", 0.2514, 0.7486, 0.2552], ["Si", 0.4986, 0.0014, 0.2552], ["Si", 0.7514, 0.2486, 0.2552], ["Si", 0.4986, 0.5014, 0.2552], ["Si", 0.7514, 0.7486, 0.2552], ["Ge", 0.1236, 0.3736, 0.2128], ["Si", 0.3764, 0.1264, 0.2128], ["Ge", 0.1236, 0.8736, 0.2128], ["Si", 0.3764, 0.6264, 0.2128], ["Ge", 0.6236, 0.3736, 0.2128], ["Si", 0.8764, 0.1264, 0.2128], ["Ge", 0.6236, 0.8736, 0.2128], ["Si", 0.8764, 0.6264, 0.2128], ["Si", 0.9986, 0.2486, 0.1695], ["Ge", 0.2514, 0.0014, 0.1695], ["Si", 0.9986, 0.7486, 0.1695], ["Ge", 0.2514, 0.5014, 0.1695], ["Si", 0.4986, 0.2486, 0.1695], ["Ge", 0.7514, 0.0014, 0.1695], ["Si", 0.4986, 0.7486, 0.1695], ["Ge", 0.7514, 0.5014, 0.1695], ["Si", 0.1236, 0.1264, 0.1271], ["Si", 0.3764, 0.3736, 0.1271], ["Si", 0.1236, 0.6264, 0.1271], ["Si", 0.3764, 0.8736, 0.1271], ["Si", 0.6236, 0.1264, 0.1271], ["Si", 0.8764, 0.3736, 0.1271], ["Si", 0.6236, 0.6264, 0.1271], ["Si", 0.8764, 0.8736, 0.1271], ["Si", 0.9929, 0.0027, 0.085], ["Si", 0.2489, 0.2582, 0.0857], ["Si", 0.0021, 0.5021, 0.0837], ["Si", 0.2445, 0.7521, 0.084], ["Si", 0.4965, 0.0059, 0.0853], ["Si", 0.7502, 0.2529, 0.0865], ["Si", 0.4978, 0.5028, 0.088], ["Si", 0.7492, 0.7558, 0.084], ["Ge", 0.1333, 0.3816, 0.0384], ["Si", 0.3839, 0.1467, 0.0452], ["Ge", 0.1079, 0.8723, 0.041], ["Si", 0.3804, 0.6293, 0.0455], ["Ge", 0.6021, 0.3578, 0.0469], ["Si", 0.8765, 0.1371, 0.0428], ["Ge", 0.6208, 0.8893, 0.0405], ["Si", 0.874, 0.626, 0.0431], ["Si", 0.0246, 0.2315, 0.0006], ["Ge", 0.2338, 0.0308, 0.01], ["Si", 0.9801, 0.7477, 0.9954], ["Ge", 0.3033, 0.4836, 0.9956], ["Si", 0.4721, 0.2341, 0.9839], ["Ge", 0.7147, 0.0592, 0.998], ["Si", 0.5201, 0.7309, 0.0042], ["Ge", 0.7186, 0.5067, 0.008], ["O", 0.9258, 0.6248, 0.8445], ["Si", 0.9325, 0.3433, 0.9164], ["O", 0.2819, 0.3654, 0.4344], ["Si", 0.9888, 0.964, 0.8687], ["O", 0.5129, 0.7454, 0.5899], ["O", 0.1075, 0.9307, 0.5604], ["O", 0.4225, 0.1747, 0.9397], ["O", 0.2892, 0.3916, 0.7916], ["O", 0.7308, 0.1807, 0.6295], ["O", 0.5828, 0.5504, 0.5478], ["O", 0.1699, 0.2265, 0.8296], ["Si", 0.0265, 0.56, 0.8719], ["Si", 0.3461, 0.3986, 0.4775], ["O", 0.1887, 0.6168, 0.6825], ["O", 0.7029, 0.753, 0.5403], ["O", 0.3756, 0.3106, 0.8622], ["O", 0.1358, 0.8157, 0.7218], ["O", 0.394, 0.9599, 0.75], ["O", 0.329, 0.9762, 0.9698], ["O", 0.0757, 0.9392, 0.4747], ["Si", 0.7028, 0.5057, 0.6342], ["Si", 0.2156, 0.6899, 0.7255], ["Si", 0.8375, 0.0019, 0.7274], ["Si", 0.0507, 0.8642, 0.6831], ["O", 0.5717, 0.3787, 0.9044], ["O", 0.232, 0.707, 0.462], ["O", 0.7362, 0.7474, 0.8219], ["O", 0.5762, 0.4563, 0.7514], ["Si", 0.4295, 0.8219, 0.7616], ["Si", 0.8013, 0.8802, 0.9292], ["O", 0.5081, 0.9556, 0.9149], ["O", 0.8738, 0.3753, 0.4331], ["Si", 0.3059, 0.2688, 0.8209], ["O", 0.7771, 0.2086, 0.4785], ["O", 0.8723, 0.6014, 0.5137], ["O", 0.6307, 0.6138, 0.4368], ["Si", 0.5346, 0.8111, 0.9172], ["Si", 0.3909, 0.0346, 0.9292], ["Si", 0.6683, 0.163, 0.6743], ["O", 0.7495, 0.4719, 0.9553], ["O", 0.7489, 0.5192, 0.8022], ["O", 0.6957, 0.045, 0.5288], ["O", 0.7687, 0.012, 0.9482], ["O", 0.7913, 0.9003, 0.7602], ["O", 0.1277, 0.1358, 0.9855], ["O", 0.0134, 0.4382, 0.55], ["O", 0.1283, 0.9289, 0.6454], ["Si", 0.8109, 0.1362, 0.5211], ["Si", 0.0935, 0.6488, 0.6446], ["Si", 0.8204, 0.7396, 0.5114], ["O", 0.9762, 0.4843, 0.9102], ["O", 0.8983, 0.1115, 0.7538], ["Si", 0.1817, 0.9268, 0.8966], ["O", 0.7998, 0.3358, 0.8954], ["O", 0.6254, 0.633, 0.9959], ["O", 0.6868, 0.5109, 0.6835], ["O", 0.9918, 0.7403, 0.6638], ["Si", 0.6064, 0.4835, 0.7982], ["O", 0.4724, 0.374, 0.6879], ["O", 0.2801, 0.5687, 0.9478], ["Si", 0.4238, 0.0995, 0.7606], ["Si", 0.1749, 0.872, 0.6011], ["O", 0.5357, 0.0375, 0.4673], ["O", 0.9563, 0.059, 0.8326], ["O", 0.48, 0.1351, 0.5411], ["O", 0.3863, 0.7933, 0.8084], ["O", 0.0611, 0.0073, 0.911], ["O", 0.8492, 0.2188, 0.5606], ["O", 0.3358, 0.726, 0.5351], ["O", 0.0682, 0.2837, 0.6146], ["O", 0.2949, 0.0186, 0.8911], ["O", 0.1836, 0.6, 0.7658], ["Si", 0.4252, 0.6794, 0.837], ["O", 0.5761, 0.3641, 0.8242], ["Si", 0.0075, 0.5437, 0.515], ["O", 0.9357, 0.0621, 0.5163], ["O", 0.4749, 0.731, 0.88], ["O", 0.8683, 0.8935, 0.8843], ["O", 0.9245, 0.8283, 0.5275], ["O", 0.0248, 0.5314, 0.6264], ["Si", 0.0154, 0.9403, 0.5211], ["O", 0.9512, 0.2922, 0.9618], ["O", 0.3793, 0.8768, 0.4355], ["O", 0.8893, 0.8096, 0.9619], ["Si", 0.4147, 0.24, 0.6814], ["O", 0.1581, 0.7249, 0.6074], ["O", 0.3196, 0.8935, 0.5928], ["O", 0.1085, 0.6459, 0.5266], ["O", 0.7538, 0.1707, 0.8155], ["O", 0.2246, 0.8125, 0.9251], ["O", 0.2859, 0.5082, 0.5028], ["O", 0.1002, 0.4635, 0.8358], ["O", 0.5591, 0.1589, 0.8586], ["Si", 0.7043, 0.4427, 0.9097], ["O", 0.6156, 0.1846, 0.9833], ["O", 0.5225, 0.1495, 0.6649], ["O", 0.109, 0.8829, 0.8541], ["Si", 0.6296, 0.6716, 0.5729], ["Si", 0.5225, 0.3008, 0.8656], ["Si", 0.0704, 0.4248, 0.5959], ["Si", 0.0565, 0.3085, 0.8388], ["O", 0.3052, 0.5914, 0.8381], ["O", 0.5659, 0.1199, 0.7723], ["O", 0.9533, 0.2876, 0.8051], ["O", 0.7173, 0.5629, 0.8801], ["O", 0.6509, 0.3165, 0.5628], ["O", 0.4909, 0.9053, 0.5326], ["O", 0.569, 0.456, 0.6195], ["O", 0.9444, 0.9514, 0.6983], ["Si", 0.6862, 0.8511, 0.7912], ["Si", 0.5541, 0.4235, 0.5712], ["O", 0.4691, 0.7626, 0.9586], ["O", 0.483, 0.4428, 0.4658], ["O", 0.4197, 0.375, 0.9806], ["O", 0.2956, 0.2493, 0.6529], ["O", 0.7202, 0.6347, 0.6109], ["Si", 0.2267, 0.5188, 0.8047], ["Si", 0.1843, 0.6731, 0.9346], ["O", 0.0227, 0.2745, 0.885], ["O", 0.0803, 0.6692, 0.97], ["O", 0.7852, 0.7783, 0.4647], ["O", 0.7273, 0.0478, 0.6979], ["O", 0.3591, 0.1474, 0.8017], ["O", 0.5267, 0.5972, 0.8145], ["Si", 0.2443, 0.6484, 0.5074], ["Si", 0.8906, 0.1529, 0.8012], ["Si", 0.6058, 0.4063, 0.7066], ["O", 0.2689, 0.1913, 0.5758], ["O", 0.1487, 0.1375, 0.4359], ["Si", 0.3761, 0.2346, 0.5453], ["O", 0.1289, 0.6447, 0.8889], ["Si", 0.7795, 0.6168, 0.8383], ["O", 0.6865, 0.2824, 0.7036], ["Si", 0.5526, 0.0296, 0.5173], ["Si", 0.4128, 0.8199, 0.5633], ["O", 0.3708, 0.1842, 0.7247], ["O", 0.2208, 0.4244, 0.5969], ["Si", 0.2192, 0.2804, 0.6122], ["O", 0.0406, 0.4986, 0.4685], ["Si", 0.7608, 0.2795, 0.5941], ["O", 0.6814, 0.7983, 0.9196], ["O", 0.4256, 0.3651, 0.5612], ["O", 0.3279, 0.2681, 0.4998], ["Si", 0.626, 0.1023, 0.8183], ["O", 0.5764, 0.8055, 0.7611], ["O", 0.8023, 0.4056, 0.6173], ["O", 0.3578, 0.7293, 0.7307], ["O", 0.6404, 0.9563, 0.8229]]}, "structure_after_r2scan": {"lattice_angstrom": [[10.99, 0.0, 0.0], [0.0, 10.99, 0.0], [0.0, 0.0, 32.415]], "sites_fractional": [["Si", 0.0648, 0.0141, 0.4297], ["Si", 0.2287, 0.2401, 0.4128], ["Si", 0.9808, 0.4694, 0.4227], ["Si", 0.2914, 0.766, 0.4208], ["Si", 0.4795, 0.9812, 0.4248], ["Si", 0.7898, 0.255, 0.4286], ["Si", 0.5364, 0.5117, 0.422], ["Si", 0.7304, 0.7207, 0.4217], ["Ge", 0.1091, 0.3699, 0.3743], ["Si", 0.3822, 0.1261, 0.3817], ["Ge", 0.1388, 0.8679, 0.3821], ["Si", 0.3907, 0.6188, 0.3814], ["Ge", 0.6364, 0.3563, 0.3852], ["Si", 0.8947, 0.1098, 0.3891], ["Ge", 0.6239, 0.8718, 0.3837], ["Si", 0.8822, 0.6235, 0.3834], ["Si", 0.9876, 0.2375, 0.337], ["Ge", 0.2552, 0.0028, 0.338], ["Si", 0.0013, 0.7502, 0.34], ["Ge", 0.2517, 0.5023, 0.3389], ["Si", 0.5031, 0.2496, 0.3393], ["Ge", 0.7559, 0.0013, 0.3419], ["Si", 0.5015, 0.7499, 0.3381], ["Ge", 0.7533, 0.4973, 0.34], ["Si", 0.1236, 0.1264, 0.2967], ["Si", 0.3764, 0.3736, 0.2967], ["Si", 0.1236, 0.6264, 0.2967], ["Si", 0.3764, 0.8736, 0.2967], ["Si", 0.6236, 0.1264, 0.2967], ["Si", 0.8764, 0.3736, 0.2967], ["Si", 0.6236, 0.6264, 0.2967], ["Si", 0.8764, 0.8736, 0.2967], ["Si", 0.9986, 0.0014, 0.2552], ["Si", 0.2514, 0.2486, 0.2552], ["Si", 0.9986, 0.5014, 0.2552], ["Si", 0.2514, 0.7486, 0.2552], ["Si", 0.4986, 0.0014, 0.2552], ["Si", 0.7514, 0.2486, 0.2552], ["Si", 0.4986, 0.5014, 0.2552], ["Si", 0.7514, 0.7486, 0.2552], ["Ge", 0.1236, 0.3736, 0.2128], ["Si", 0.3764, 0.1264, 0.2128], ["Ge", 0.1236, 0.8736, 0.2128], ["Si", 0.3764, 0.6264, 0.2128], ["Ge", 0.6236, 0.3736, 0.2128], ["Si", 0.8764, 0.1264, 0.2128], ["Ge", 0.6236, 0.8736, 0.2128], ["Si", 0.8764, 0.6264, 0.2128], ["Si", 0.9986, 0.2486, 0.1695], ["Ge", 0.2514, 0.0014, 0.1695], ["Si", 0.9986, 0.7486, 0.1695], ["Ge", 0.2514, 0.5014, 0.1695], ["Si", 0.4986, 0.2486, 0.1695], ["Ge", 0.7514, 0.0014, 0.1695], ["Si", 0.4986, 0.7486, 0.1695], ["Ge", 0.7514, 0.5014, 0.1695], ["Si", 0.1236, 0.1264, 0.1271], ["Si", 0.3764, 0.3736, 0.1271], ["Si", 0.1236, 0.6264, 0.1271], ["Si", 0.3764, 0.8736, 0.1271], ["Si", 0.6236, 0.1264, 0.1271], ["Si", 0.8764, 0.3736, 0.1271], ["Si", 0.6236, 0.6264, 0.1271], ["Si", 0.8764, 0.8736, 0.1271], ["Si", 0.9919, 0.002, 0.0851], ["Si", 0.2472, 0.259, 0.0859], ["Si", 0.0014, 0.5025, 0.0841], ["Si", 0.2421, 0.7523, 0.0842], ["Si", 0.4953, 0.0059, 0.0856], ["Si", 0.7471, 0.2556, 0.0865], ["Si", 0.4994, 0.5013, 0.088], ["Si", 0.7477, 0.756, 0.0841], ["Ge", 0.1286, 0.3814, 0.0384], ["Si", 0.3785, 0.1429, 0.0457], ["Ge", 0.1033, 0.8693, 0.0403], ["Si", 0.3776, 0.6275, 0.0467], ["Ge", 0.5965, 0.3539, 0.0453], ["Si", 0.8719, 0.1358, 0.0437], ["Ge", 0.6173, 0.8866, 0.0403], ["Si", 0.8698, 0.6224, 0.0434], ["Si", 0.0206, 0.2286, 0.002], ["Ge", 0.2283, 0.0276, 0.0116], ["Si", 0.9734, 0.7448, 0.9967], ["Ge", 0.2998, 0.4818, 0.9978], ["Si", 0.4695, 0.2323, 0.9868], ["Ge", 0.7127, 0.0544, 0.9992], ["Si", 0.5167, 0.7266, 0.0051], ["Ge", 0.7147, 0.5041, 0.0091], ["O", 0.9241, 0.6226, 0.8457], ["Si", 0.9296, 0.3394, 0.9171], ["O", 0.2735, 0.3638, 0.4374], ["Si", 0.9814, 0.9625, 0.8698], ["O", 0.5127, 0.7459, 0.5899], ["O", 0.105, 0.9304, 0.5595], ["O", 0.419, 0.1726, 0.9416], ["O", 0.283, 0.3915, 0.79], ["O", 0.7397, 0.1834, 0.6272], ["O", 0.5758, 0.5481, 0.5489], ["O", 0.1653, 0.225, 0.8284], ["Si", 0.0249, 0.5579, 0.8732], ["Si", 0.3502, 0.399, 0.4775], ["O", 0.1909, 0.6166, 0.6821], ["O", 0.7004, 0.7495, 0.5389], ["O", 0.3706, 0.3071, 0.8601], ["O", 0.1416, 0.8169, 0.7211], ["O", 0.3933, 0.9555, 0.7494], ["O", 0.3232, 0.9735, 0.9709], ["O", 0.0739, 0.9347, 0.4736], ["Si", 0.7101, 0.5044, 0.6328], ["Si", 0.217, 0.6888, 0.7252], ["Si", 0.8401, 0.0029, 0.7266], ["Si", 0.0557, 0.8658, 0.6827], ["O", 0.5683, 0.3753, 0.9023], ["O", 0.2371, 0.7006, 0.4618], ["O", 0.7375, 0.7445, 0.8205], ["O", 0.5838, 0.4569, 0.7499], ["Si", 0.4308, 0.8185, 0.7616], ["Si", 0.7948, 0.8772, 0.9302], ["O", 0.4982, 0.9509, 0.9148], ["O", 0.8713, 0.3769, 0.4352], ["Si", 0.3004, 0.2679, 0.8186], ["O", 0.7714, 0.2045, 0.4761], ["O", 0.8713, 0.6019, 0.5123], ["O", 0.6341, 0.6154, 0.4373], ["Si", 0.5278, 0.8076, 0.9182], ["Si", 0.3848, 0.0339, 0.9307], ["Si", 0.6752, 0.1641, 0.6715], ["O", 0.742, 0.4668, 0.9556], ["O", 0.7487, 0.5147, 0.8034], ["O", 0.6956, 0.043, 0.5283], ["O", 0.7643, 0.0094, 0.9487], ["O", 0.7907, 0.9004, 0.7587], ["O", 0.123, 0.1328, 0.9866], ["O", 0.0079, 0.441, 0.5501], ["O", 0.1305, 0.9298, 0.6443], ["Si", 0.8096, 0.134, 0.5182], ["Si", 0.0953, 0.65, 0.6444], ["Si", 0.819, 0.7397, 0.5102], ["O", 0.9732, 0.4807, 0.9108], ["O", 0.8956, 0.1125, 0.7542], ["Si", 0.1738, 0.9276, 0.8986], ["O", 0.7972, 0.3327, 0.8957], ["O", 0.623, 0.631, 0.9957], ["O", 0.6965, 0.509, 0.6823], ["O", 0.9951, 0.7418, 0.6643], ["Si", 0.6064, 0.4811, 0.7974], ["O", 0.4769, 0.3726, 0.6879], ["O", 0.2759, 0.5698, 0.9503], ["Si", 0.4214, 0.0968, 0.7578], ["Si", 0.1749, 0.8725, 0.5996], ["O", 0.5323, 0.0413, 0.4677], ["O", 0.9492, 0.0575, 0.8333], ["O", 0.4808, 0.1253, 0.5451], ["O", 0.39, 0.7927, 0.8088], ["O", 0.052, 0.0078, 0.9122], ["O", 0.8512, 0.2197, 0.5569], ["O", 0.335, 0.7217, 0.5355], ["O", 0.0692, 0.2868, 0.6144], ["O", 0.2864, 0.0198, 0.8928], ["O", 0.1791, 0.6014, 0.7655], ["Si", 0.4247, 0.6763, 0.837], ["O", 0.5696, 0.3607, 0.822], ["Si", 0.0063, 0.5437, 0.5138], ["O", 0.9341, 0.0594, 0.5144], ["O", 0.4717, 0.7244, 0.8807], ["O", 0.8616, 0.8907, 0.8851], ["O", 0.9216, 0.8275, 0.5282], ["O", 0.0255, 0.5324, 0.6271], ["Si", 0.0134, 0.9378, 0.5196], ["O", 0.9487, 0.288, 0.9622], ["O", 0.3793, 0.8769, 0.4377], ["O", 0.8815, 0.8062, 0.963], ["Si", 0.4204, 0.2399, 0.678], ["O", 0.1585, 0.7256, 0.6069], ["O", 0.3196, 0.8937, 0.5913], ["O", 0.1089, 0.6437, 0.526], ["O", 0.7483, 0.1699, 0.8151], ["O", 0.2141, 0.8125, 0.927], ["O", 0.2884, 0.5024, 0.5055], ["O", 0.0978, 0.4624, 0.8358], ["O", 0.5522, 0.1553, 0.8568], ["Si", 0.7004, 0.439, 0.9098], ["O", 0.6103, 0.1732, 0.9832], ["O", 0.5299, 0.1518, 0.6613], ["O", 0.1024, 0.8825, 0.8558], ["Si", 0.6275, 0.6704, 0.5721], ["Si", 0.5174, 0.2981, 0.8638], ["Si", 0.0681, 0.4275, 0.5953], ["Si", 0.0534, 0.3076, 0.8392], ["O", 0.3034, 0.59, 0.8369], ["O", 0.5623, 0.1173, 0.771], ["O", 0.948, 0.2871, 0.8063], ["O", 0.7142, 0.5606, 0.8804], ["O", 0.6533, 0.3181, 0.5608], ["O", 0.4917, 0.9001, 0.5309], ["O", 0.577, 0.45, 0.6202], ["O", 0.952, 0.9536, 0.6995], ["Si", 0.6872, 0.8486, 0.7899], ["Si", 0.5538, 0.42, 0.5721], ["O", 0.4633, 0.7587, 0.9596], ["O", 0.4828, 0.4496, 0.4645], ["O", 0.4083, 0.3709, 0.9801], ["O", 0.3027, 0.2535, 0.649], ["O", 0.7202, 0.6342, 0.6098], ["Si", 0.2221, 0.5184, 0.804], ["Si", 0.1793, 0.6714, 0.9364], ["O", 0.0214, 0.2729, 0.8853], ["O", 0.0704, 0.6653, 0.9698], ["O", 0.7857, 0.7817, 0.4639], ["O", 0.734, 0.0488, 0.6954], ["O", 0.3513, 0.1489, 0.7973], ["O", 0.5255, 0.5943, 0.8137], ["Si", 0.2455, 0.643, 0.5071], ["Si", 0.886, 0.1525, 0.8018], ["Si", 0.6121, 0.4061, 0.7051], ["O", 0.2619, 0.192, 0.5728], ["O", 0.1498, 0.1359, 0.4385], ["Si", 0.3804, 0.2291, 0.546], ["O", 0.1297, 0.6397, 0.8899], ["Si", 0.7779, 0.6144, 0.8389], ["O", 0.6911, 0.2812, 0.7019], ["Si", 0.5523, 0.0268, 0.5171], ["Si", 0.4128, 0.8179, 0.5621], ["O", 0.3738, 0.1759, 0.7198], ["O", 0.2185, 0.4283, 0.5948], ["Si", 0.2199, 0.2839, 0.6094], ["O", 0.0418, 0.4965, 0.4681], ["Si", 0.7659, 0.2808, 0.5908], ["O", 0.6746, 0.7961, 0.9203], ["O", 0.4265, 0.3542, 0.5673], ["O", 0.3517, 0.2673, 0.4995], ["Si", 0.6217, 0.0993, 0.817], ["O", 0.5774, 0.8021, 0.76], ["O", 0.8093, 0.4063, 0.6143], ["O", 0.3597, 0.7233, 0.7317], ["O", 0.6392, 0.9536, 0.8213]]}, "definitions": "The barrier for holes is the channel's valence edge less the insulator's, and that for electrons is the insulator's conduction edge less the channel's. By our own rule, the glass's valence edge passes over one filled level for every 20 anions, which in oxides usually puts it 0.2 to 0.7 eV under the highest, and with nitrogen can put it further. Its conduction edge passes over up to as many empty levels that are spread over fewer than ten atoms.", "run_times": ["r²SCAN and HSE06 on the channel's crystal in our DFT code (8 atoms): 120 s on 16 vCPUs (Intel Xeon).", "melt, quench and vibrations of the glass with PET-MAD, 6 runs (117 atoms): 2,438 to 2,602 s each on 4 vCPUs (AMD EPYC).", "r²SCAN relaxation of the glass in our DFT code, 6 runs (117 atoms): 114 to 294 s each on 16 vCPUs (AMD EPYC, Intel Xeon).", "levels of the glass in our DFT code, once with HSE06 and twice with dielectric-dependent PBE0, 6 runs (117 atoms): 205 to 374 s each on 16 vCPUs (AMD EPYC, Intel Xeon).", "melt and quench of the insulator on the channel with PET-MAD, 10 runs (236 atoms): 714 to 3,580 s each on 16 vCPUs (AMD EPYC, Intel Xeon).", "r²SCAN relaxation of the stack in our DFT code, 10 runs (236 atoms): 109 to 450 s each on 16 vCPUs (AMD EPYC, Intel Xeon)."]}